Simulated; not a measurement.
{"formula": "Ba3Sr2Mg3", "space_group": "Immm", "property": "relaxed structure and formation energy", "method": {"name": "r²SCAN", "program": "dft", "known_error": "On alloys and other crystals with few anions or none in our tests, it missed measured formation enthalpies by 0.05 eV per atom and volumes by 1.5% on average. Its competing phases and elements may have used any of our builds. Put on one zero, their energies agreed within 0.13 meV per atom in nine of ten, but about one magnetic run in fifty ended in another state."}, "notes": ["A learned potential took the relaxation's first steps, and DFT finished it. No distortion of lower symmetry was looked for, except any that an order of spins or orbitals brings, so the crystal may be unstable against one.", "The hull is built from a list of measured and predicted phases of these elements, in the same method. Most of those were relaxed by a learned potential and then loosely by DFT, which in a few left the potential's cell as it was.", "The states at the Fermi level are averaged over about 0.1 eV.", "A label such as Ba1 counts that element's sites, in the structure's order.", "The formation energy is relative to bcc Ba, fcc Sr (ferromagnetic in r²SCAN, unlike the real metal; the moments lower that metal by about 8 meV per Sr atom) and hcp Mg.", "Our list of phases has no other structure of this formula, so none was compared."], "caution": "Some of these results are doubtful; see the notes after them.", "structure": {"cell": {"a": 4.369, "b": 6.423, "c": 26.222}, "sites": [["Ba", "2a", 0, 0, 0], ["Ba", "4j", 0.5, 0, 0.3814], ["Sr", "4i", 0, 0, 0.2277], ["Mg", "2c", 0.5, 0.5, 0], ["Mg", "4j", 0.5, 0, 0.1174]], "relaxed_in": "r²SCAN", "before_relaxation": {"source": "a calculated one from the Alexandria database", "space_group": "Immm", "cell": {"a": 4.303, "b": 6.405, "c": 26.12}, "sites": [["Ba", "2a", 0, 0, 0], ["Ba", "4j", 0.5, 0, 0.3809], ["Sr", "4i", 0, 0, 0.2279], ["Mg", "2c", 0.5, 0.5, 0], ["Mg", "4j", 0.5, 0, 0.1173]]}}, "values": {"formation_energy_eV_per_atom": -0.03, "energy_above_hull_meV_per_atom": 42, "cohesive_energy_eV_per_atom": 1.88, "band_gap_eV": 0.0, "states_at_fermi_level_per_eV_per_atom": 0.65, "unenhanced_sommerfeld_coefficient_mJ_per_K2_per_mol_of_atoms": 1.53, "density_g_per_cm3": 2.98, "volume_Å3_per_atom": 45.99, "magnetic_order": "ferrimagnetic", "kind_of_order_is_decided_in_this_method": true, "net_moment_μB_per_formula_unit": 0.16, "dimensions_of_bonding": 3, "is_polar": false, "nearest_neighbours_Å": {"Sr–Mg": 3.63, "Ba–Mg": 3.77}, "neighbours": {"Ba1": "8 Mg (4 at 3.77 and 4 at 3.88 Å) and 6 Ba (2 at 4.37 and 4 at 4.47 Å)", "Ba2": "6 Mg (2 at 3.80 and 4 at 3.88 Å), 4 Sr (2 at 4.30 and 2 at 4.58 Å) and 4 Ba (2 at 4.37 and 2 at 4.47 Å)", "Sr": "2 Mg at 3.63 Å (74° apart), 6 Sr (4 at 4.06 and 2 at 4.37 Å) and 4 Ba (2 at 4.30 and 2 at 4.58 Å)", "Mg1": "8 Ba (4 at 3.80 and 4 at 3.88 Å)", "Mg2": "2 Sr at 3.63 Å and 6 Ba (2 at 3.77 and 4 at 3.88 Å)"}, "lowest_mixture_of_other_formulas": [{"formula": "SrMg2", "space_group": "P6_3/mmc", "share_of_atoms": 0.562, "formation_energy_eV_per_atom": -0.111, "structure_is_from": "the Materials Project"}, {"formula": "Ba13Sr2", "space_group": "P-1", "share_of_atoms": 0.432, "formation_energy_eV_per_atom": -0.022, "structure_is_from": "Alexandria"}, {"formula": "BaSr17", "space_group": "C2/m", "share_of_atoms": 0.005, "formation_energy_eV_per_atom": -0.006, "structure_is_by_analogy": true}], "energy_above_that_mixture_meV_per_atom": 42}, "notes_on_the_results": {"notes": ["The relaxed crystal is itself among the listed phases, one from Alexandria.", "DFT often gives a metal weak moments that the real one lacks, so this one's may not be real."]}, "run_times": {"relaxation_and_ground_state": ["The learned potential PET-MAD, first guess at the structure, which DFT may not use (8 atoms): 15 s on 4 vCPUs (AMD EPYC).", "r²SCAN single point, 5 runs (8 atoms): from 8 s (96 k-points, light settings) to 30 s (120 k-points, spin-polarised, light settings) on 4 vCPUs (AMD EPYC), summing to 1.9 min.", "r²SCAN single point, 4 runs (16 atoms, spin-polarised, light settings): from 17 s to 26 s (both of those: 60 k-points) on 16 vCPUs (AMD EPYC), summing to 82 s.", "r²SCAN relaxation, 4 runs (8 atoms): from 10 s (96 k-points, 5 steps) to 41 s (336 k-points, spin-polarised, 4 steps) on 16 vCPUs (AMD EPYC), summing to 1.7 min.", "r²SCAN single point with band energies (8 atoms, 336 k-points, bands at 120 k-points, spin-polarised): 44 s on 16 vCPUs (AMD EPYC).", "Together these used 69 vCPU-minutes."]}}